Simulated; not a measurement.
{"formula": "Y3ScTe6", "space_group": "R-3", "property": "refractive index and optical absorption", "method": {"name": "r²SCAN+rVV10 by independent particles, moved to HSE06's gap, without excitons, local fields, phonons or spin–orbit coupling", "program": "dft", "known_error": "In our tests on 54 crystals with direct gaps over 1.2 eV, it missed the refractive index measured below the gap by 3% on average, while Abbe numbers were about a quarter too high, and absorption near the edge was often only half the measured."}, "notes": ["If p, d or f levels of Te form a band edge, spin–orbit coupling mixes them, which can brighten a weak or forbidden transition, though not one that parity forbids, and can shrink the spread between polarisations.", "The onsets share the error of HSE06's gap. In our tests on 150 semiconductors to which it gave 1 to 4 eV, HSE06 missed the measured gap by 0.3 eV on average, and was up to about 1 eV too narrow in ionic ones.", "The remaining notes are on the crystal's structure and ground state.", "The gap in r²SCAN+rVV10 is typically 20 to 30% too narrow, by our tests.", "With spin–orbit coupling a gap in r²SCAN+rVV10 is usually too narrow, so it needn't be nearer the real one than the gap without."], "caution": "Some of these results are doubtful; see the notes after them.", "values": {"refractive_index_at_long_wavelengths": 2.82, "electronic_permittivity": 7.93, "refractive_index_at_589_nm": 3.38, "refractive_index_at_589_nm_by_polarisation": {"across c": 3.37, "along c": 3.38}, "birefringence_at_long_wavelengths": 0.059, "birefringence_at_589_nm": 0.012, "abbe_number": null, "onset_of_direct_absorption_at_1_per_μm_eV": 2.14, "onset_above_band_gap_eV": 0.05, "onset_of_direct_absorption_at_10_per_μm_eV": 2.49, "direct_absorption_at_589_nm_per_μm": 0, "efficiency_of_an_ideal_solar_cell_0.5_μm_thick_by_direct_absorption_percent": 18.8}, "structure": {"cell": {"a": 12.541, "c": 15.215}, "sites": [["Y", "18f", 0.0574, 0.275, 0.2001], ["Sc", "3a", 0, 0, 0], ["Sc", "3b", 0, 0, 0.5], ["Te", "18f", 0.0136, 0.2007, 0.3939], ["Te", "18f", 0.0343, 0.1948, 0.8826]], "relaxed_in": "r²SCAN+rVV10", "starting_structure": "a calculated one from the Alexandria database"}, "ground_state": {"method": "r²SCAN+rVV10", "program": "dft", "energy_above_hull_meV_per_atom": 84, "magnetic_order": "none"}, "notes_on_the_results": {"notes": ["Every transition is moved up by 0.47 eV, which makes the least direct gap 2.11 eV, as in HSE06. That is also its band gap, to within 0.02 eV.", "The transition across r²SCAN+rVV10's least direct gap, at Γ, is weak: its Kane energy 2|p|²/m is 0.61 eV, as a mean over polarisations (0.39 across c and 1.0 along c). Several states lie at each end, and the Kane energy is summed over those at one end. The first transition at that point whose mean Kane energy is 1 eV or more lies 0.28 eV higher.", "Some polarisation reaches 1 per μm at 2.11 eV, and at 2.23 eV all of them do, a spread of 0.12 eV. By axis, it is first reached at 2.23 eV across c and 2.11 eV along c.", "Up to 9 eV, the mean ε₂, smoothed by 0.1 eV, has peaks of 11 at 3.6 eV and 8.9 at 5.4 eV.", "The mean index rises by 0.6823 from 656 to 486 nm, for an Abbe number of 3.5, which doesn't count, since the crystal absorbs at or near those wavelengths.", "Sunlight (AM1.5G) offers 12.7 mA/cm² above the band gap of 2.09 eV, of which a film 500 nm thick on a mirror, with no reflection at its front, absorbs 11.4. With only the radiative loss of a perfect absorber with that gap, a film's efficiency would be 18.8%.", "Spin–orbit coupling, which is left out, narrows the least direct gap by 0.27 eV, and may move the onsets by as much. The absorption at 589 nm could then be much stronger.", "The remaining notes are on the crystal's structure and ground state.", "The ground state's band edges weren't searched for again with spin–orbit coupling, so its gap with that may be too wide."]}, "run_times": {"this_property": ["HSE06 single point with band energies (20 atoms, 3×3×3 k-mesh, bands at 4 k-points): 43 s on 32 vCPUs (AMD EPYC).", "r²SCAN+rVV10 single point with independent-particle optics (20 atoms, 32 k-points, 298 bands, k·p interpolation between the k-points): 2.9 min on 4 vCPUs (AMD EPYC).", "r²SCAN+rVV10 single point with independent-particle optics (20 atoms, 32 k-points, 1 k-point for the optics, 81 empty bands): 26 s on 16 vCPUs (AMD EPYC).", "Together these used 42 vCPU-minutes."]}}